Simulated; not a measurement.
{"formula": "Y2InB2", "space_group": "Cmmm", "property": "plasma frequency and Fermi velocity", "method": {"name": "r²SCAN", "program": "The DFT code and BoltzTraP2 26.3.1", "known_error": "In our tests on 28 metals, its plasma frequencies missed the measured ones by 13% in the median and were mostly too high, most of all in the magnets Fe and FeSn, at 1.7 and 2.6 times the measured."}, "notes": ["BoltzTraP2 interpolated the bands from 2497 irreducible k-points. The sums over the Fermi surface are at 300 K, without spin–orbit coupling. The plasma frequency is Drude's, unscreened. All electrons are taken to have one mean free path λ, which isn't calculated. Correlations that make electrons heavier are left out."], "structure": {"cell": {"a": 3.202, "b": 15.92, "c": 3.608}, "sites": [["Y", "4i", 0, 0.148, 0], ["In", "2c", 0.5, 0, 0.5], ["B", "4j", 0, 0.2664, 0.5]], "relaxed_in": "r²SCAN", "starting_structure": "a calculated one from the Open Quantum Materials Database"}, "values": {"plasma_frequency_eV": 4.64, "rms_fermi_velocity_1e5_m_per_s": 5.39, "resistivity_times_mean_free_path_1e-16_ohm_m2": 13.5, "lowest_plasma_frequency_eV": 2.46, "highest_plasma_frequency_eV": 6.42, "resistivity_times_mean_free_path_along_best_axis_1e-16_ohm_m2": 7.28, "resistivity_times_mean_free_path_along_worst_axis_1e-16_ohm_m2": 41.0}, "ground_state": {"method": "r²SCAN", "program": "dft", "energy_above_hull_meV_per_atom": 56, "magnetic_order": "none"}, "notes_on_the_results": {"notes": ["The plasma frequency is 6.42 eV along a, 4.16 along c and 2.46 along b, with a root mean square of 4.64. On their own k-mesh, these sums have 0.52 states per eV and atom at the Fermi level.", "The resistivity times λ is 7.28 × 10⁻¹⁶ Ω m² along a, 16.6 along c and 41.0 along b, with a harmonic mean of 13.5."]}, "run_times": {"this_property": ["r²SCAN single point with band energies, 5 runs (5 atoms, 480 k-points): from 11 s (bands at 135 k-points) to 17 s (bands at 320 k-points) on 4 vCPUs (AMD EPYC), summing to 72 s.", "r²SCAN single point with band energies, 2 runs (5 atoms, 480 k-points): 8 s (bands at 890 k-points) and 11 s (bands at 2,497 k-points) on 16 vCPUs (AMD EPYC).", "BoltzTraP2, band interpolation and Boltzmann transport, 4 runs (5 atoms, 4 bands): from 9 s (135 irreducible k-points) to 34 s (2,497 irreducible k-points) on 4 vCPUs, summing to 65 s.", "Together these used 14 vCPU-minutes."]}}